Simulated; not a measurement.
{"formula": "FeRh3Al4", "space_group": "P4/mmm", "property": "relaxed structure and formation energy", "method": {"name": "r²SCAN", "program": "dft", "known_error": "On magnetic metals in our tests, it missed measured formation enthalpies by 0.08 eV per atom and volumes by 2% on average. Its competing phases and elements may have used one too. Put on one zero, their energies agreed within 0.13 meV per atom in nine of ten, but about one magnetic run in fifty ended in another state."}, "notes": ["A learned potential took the relaxation's first steps, and DFT finished it. No distortion of lower symmetry was looked for, except any that an order of spins or orbitals brings, so the crystal may be unstable against one.", "The hull is built from a list of measured and predicted phases of these elements, in the same method. Most of those were relaxed by a learned potential and then loosely by DFT, which in a few left the potential's cell as it was.", "In our tests the cohesive energies of 22 transition metals missed by 0.4 eV per atom on average, and a compound carries its elements' errors in proportion.", "The states at the Fermi level are averaged over about 0.1 eV.", "A label such as Rh1 counts that element's sites, in the structure's order.", "The formation energy is relative to ferromagnetic bcc Fe, fcc Rh and fcc Al.", "Our list of phases has no other structure of this formula, so none was compared.", "r²SCAN puts the magnetic metals Cr, Fe and Co too low in energy beside many of their compounds, so one that has been made can seem unstable, most of all where that element is among its competing phases. In our tests, the formation energies of CoSb, Co₂P, Zr₂Co, HfCo₂, FeGe, FeSi and Cr₃Si lay about 0.1 to 0.2 eV per atom above measured ones, but those of Pt's alloys with Cr or Fe (CrPt₃, FePt, FePt₃ and Fe₃Pt) lay about as far below.", "r²SCAN can give a metal moments that are too large, or that the real one lacks, and can choose the wrong order."], "caution": "Some of these results are doubtful; see the notes after them.", "values": {"formation_energy_eV_per_atom": -0.923, "energy_above_hull_meV_per_atom": 13, "cohesive_energy_eV_per_atom": 5.34, "band_gap_eV": 0.0, "states_at_fermi_level_per_eV_per_atom": 0.15, "unenhanced_sommerfeld_coefficient_mJ_per_K2_per_mol_of_atoms": 0.35, "density_g_per_cm3": 7.58, "volume_Å3_per_atom": 12.94, "magnetic_order": "ferrimagnetic", "kind_of_order_is_decided_in_this_method": false, "net_moment_μB_per_formula_unit": 0.52, "dimensions_of_bonding": 3, "is_polar": false, "nearest_neighbours_Å": {"Fe–Al": 2.53, "Rh–Al": 2.55}, "neighbours": {"Fe": "8 Al at 2.53 Å, 4 Fe at 2.94 Å and 2 Rh at 2.99 Å", "Rh1": "8 Al at 2.57 Å and 6 Rh (4 at 2.94 and 2 at 3.00 Å)", "Rh2": "8 Al (4 at 2.55 and 4 at 2.59 Å), 5 Rh (4 at 2.94 and 1 at 3.00 Å) and 1 Fe at 2.99 Å", "Al1": "4 Fe at 2.53 Å, 4 Rh at 2.59 Å and 5 Al (1 at 2.88 and 4 at 2.94 Å)", "Al2": "8 Rh (4 at 2.55 and 4 at 2.57 Å) and 4 Al at 2.94 Å"}, "lowest_mixture_of_other_formulas": [{"formula": "RhAl", "space_group": "Pm-3m", "share_of_atoms": 0.667, "formation_energy_eV_per_atom": -1.167, "structure_is_from": "the Materials Project"}, {"formula": "Fe2Al", "space_group": "P-3m1", "share_of_atoms": 0.188, "formation_energy_eV_per_atom": -0.227, "structure_is_from": "Alexandria"}, {"formula": "Rh2Al5", "space_group": "P6_3/mmc", "share_of_atoms": 0.146, "formation_energy_eV_per_atom": -0.797, "structure_is_from": "the Materials Project"}], "energy_above_that_mixture_meV_per_atom": 13}, "structure": {"cell": {"a": 2.939, "c": 11.983}, "sites": [["Fe", "1a", 0, 0, 0], ["Rh", "1b", 0, 0, 0.5], ["Rh", "2g", 0, 0, 0.2494], ["Al", "2h", 0.5, 0.5, 0.1201], ["Al", "2h", 0.5, 0.5, 0.3733]], "relaxed_in": "r²SCAN", "before_relaxation": {"source": "a calculated one from the Alexandria database", "space_group": "P4/mmm", "cell": {"a": 2.966, "c": 11.882}, "sites": [["Fe", "1a", 0, 0, 0], ["Rh", "1b", 0, 0, 0.5], ["Rh", "2g", 0, 0, 0.2462], ["Al", "2h", 0.5, 0.5, 0.1131], ["Al", "2h", 0.5, 0.5, 0.3709]]}}, "notes_on_the_results": {"notes": ["The relaxed crystal is itself among the listed phases, one from Alexandria.", "The magnetic order is undecided, since the lowest states are too close to rank with confidence.", "Its electrons could fill whole bands, but these overlap the next by at least 1.34 eV."]}, "run_times": {"relaxation_and_ground_state": ["The learned potential PET-OMat, first guess at the structure, which DFT may not use (8 atoms): 7 s on 4 vCPUs (Intel Xeon).", "r²SCAN single point, 20 runs: from 9 s (8 atoms, 484 k-points, light settings) to 40 s (16 atoms, 242 k-points, spin-polarised, light settings) on 4 vCPUs (AMD EPYC), summing to 6.8 min.", "r²SCAN single point, 14 runs (spin-polarised): from 10 s (16 atoms, 200 k-points, light settings) to 50 s (32 atoms, 128 k-points, light settings) on 16 vCPUs, summing to 5.1 min.", "r²SCAN relaxation, 8 runs (spin-polarised): from 12 s (8 atoms, 392 k-points, 5 steps) to 31 s (16 atoms, 168 k-points, 8 steps) on 16 vCPUs (AMD EPYC), summing to 2.4 min.", "r²SCAN single point with band energies (16 atoms, 432 k-points, bands at 121 k-points, spin-polarised): 28 s on 16 vCPUs (AMD EPYC).", "Together these used 2.6 vCPU-hours."]}}